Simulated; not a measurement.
{"formula": "LaNb3O9", "space_group": "C2/m", "property": "refractive index and optical absorption", "method": {"name": "r²SCAN by independent particles, moved to HSE06's gap, without excitons, local fields, phonons or spin–orbit coupling", "program": "dft", "known_error": "In our tests on 54 crystals with direct gaps over 1.2 eV, it missed the refractive index measured below the gap by 3% on average, while Abbe numbers were about a quarter too high, and absorption near the edge was often only half the measured."}, "notes": ["r²SCAN misplaces the f levels of La, so the transitions from or to them are unreliable.", "The onsets share the error of HSE06's gap. In our tests on 25 oxides of early transition metals to which it gave 2 to 4 eV, HSE06 missed the measured gap, mostly an edge of absorption, by 0.4 eV on average, and was usually too wide.", "Coordinates of k are in the reciprocal axes of the conventional cell.", "The remaining notes are on the crystal's structure and ground state.", "The gap in r²SCAN is typically 20 to 30% too narrow, by our tests."], "caution": "The crystal's structure or ground state is in some doubt; see the notes after the results.", "structure": {"cell": {"a": 16.696, "b": 5.537, "c": 9.747, "beta": 125.32}, "sites": [["La", "4i", 0.1696, 0, 0.0002], ["Nb", "4i", 0.0885, 0, 0.2489], ["Nb", "4i", 0.2413, 0, 0.7294], ["Nb", "4i", 0.4287, 0, 0.2601], ["O", "2a", 0, 0, 0], ["O", "2d", 0, 0.5, 0.5], ["O", "4i", 0.166, 0, 0.4947], ["O", "4i", 0.324, 0, 0.0041], ["O", "8j", 0.0093, 0.2386, 0.7678], ["O", "8j", 0.1641, 0.2432, 0.2298], ["O", "8j", 0.1734, 0.2488, 0.7681]], "relaxed_in": "r²SCAN", "starting_structure": "a calculated one from the Materials Project"}, "values": {"refractive_index_at_long_wavelengths": 2.21, "electronic_permittivity": 4.89, "refractive_index_at_589_nm": 2.3, "refractive_index_at_589_nm_by_polarisation": {"nearly perpendicular to the bc plane": 2.26, "along b": 2.31, "at 7° from c": 2.32}, "birefringence_at_long_wavelengths": 0.053, "birefringence_at_589_nm": 0.059, "abbe_number": 20, "onset_of_direct_absorption_at_1_per_μm_eV": 3.81, "onset_above_band_gap_eV": 0.57, "onset_of_direct_absorption_at_10_per_μm_eV": 4.37, "direct_absorption_at_589_nm_per_μm": 0, "efficiency_of_an_ideal_solar_cell_0.5_μm_thick_by_direct_absorption_percent": 0.5}, "ground_state": {"method": "r²SCAN", "program": "dft", "energy_above_hull_meV_per_atom": 26, "magnetic_order": "none"}, "notes_on_the_results": {"notes": ["Every transition is moved up by 0.93 eV, which makes the least direct gap 3.45 eV, as in HSE06. The band gap in HSE06 is 3.24 eV, and without phonons nothing is absorbed between the two.", "The transition across r²SCAN's least direct gap, at a point near k = (0.08, 0, 0.07), is weak: its Kane energy 2|p|²/m is 0.05 eV, as a mean over polarisations. The first transition at that point whose mean Kane energy is 1 eV or more lies 0.98 eV higher.", "Direct absorption that is under 1 per μm, but can still matter in a thick piece, begins at the least direct gap of 3.45 eV.", "Some polarisation reaches 1 per μm at 3.72 eV, and at 3.97 eV all of them do, a spread of 0.24 eV.", "Up to 10 eV, the mean ε₂, smoothed, has a peak of 8.1 at 6.4 eV.", "The remaining notes are on the crystal's structure and ground state.", "The crystal lies 26 meV per atom above another structure of this formula, one from Alexandria in space group P2_1/m."]}, "run_times": {"this_property": ["HSE06 single point with band energies (26 atoms, 36 k-points, bands at 4 k-points): 3.0 min on 16 vCPUs (AMD EPYC).", "r²SCAN single point with independent-particle optics, 2 runs (26 atoms, 45 k-points): 39 s (1 k-point for the optics, 95 empty bands) and 15 min (133 empty bands) on 4 vCPUs (AMD EPYC).", "Together these used 1.8 vCPU-hours."]}}